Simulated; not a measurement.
{"formula": "RbSnP2S7", "space_group": "C2", "property": "Mössbauer parameters", "of": {"nucleus": "119Sn"}, "method": {"name": "r²SCAN+rVV10", "program": "dft", "known_error": "In our tests its isomer shifts missed 27 measured ones by 0.12 mm/s on average, and its splittings were typically a quarter off, and too large for tin(II)."}, "notes": ["The parameters are for atoms at rest. Velocities are for the γ ray of 23.87 keV. The splitting has the sign of eQVzz, for the excited level's tabulated quadrupole moment Q of −132 mb (Stone, IAEA, INDC(NDS)-0833, 2021).", "The hyperfine field rests on the calculated magnetic order, leaves out its orbital and dipolar parts, and isn't given as a value. At Sb in Pd₂MnSb it was 15% too large (Phys. Rev. C 13, OSTI 7362589).", "The isomer shift is against CaSnO₃ or SnO₂, from the density at the nucleus by a straight line that is fitted to the measured shifts of 27 sites. How well it ranks similar crystals hasn't been tested.", "Spin–orbit coupling is left out, which can move the gradients at and beside Sn. In our tests it moved some heavy elements' by next to nothing, and Bi's in Bi₂Se₃ by over half.", "The gradients are those of the magnetic state, whose order, uneven filling of the orbitals or slight distortion can give a site a gradient or an asymmetry that the structure's symmetry forbids.", "The remaining notes are on the crystal's structure and ground state.", "r²SCAN+rVV10 can choose the wrong magnetic order, or give one to a crystal that really has none."], "caution": "The crystal's structure or ground state is in some doubt; see the notes after the results.", "structure": {"cell": {"a": 8.852, "b": 10.077, "c": 6.363, "beta": 98.4}, "sites": [["Rb", "2a", 0, 0, 0], ["Sn", "2b", 0, 0.6102, 0.5], ["P", "4c", 0.1931, 0.2663, 0.5943], ["S", "2b", 0, 0.139, 0.5], ["S", "4c", 0.1333, 0.4223, 0.7632], ["S", "4c", 0.1729, 0.6498, 0.1946], ["S", "4c", 0.2083, 0.7997, 0.6666]], "relaxed_in": "r²SCAN+rVV10", "starting_structure": "a calculated one from the Alexandria database"}, "values": {"sites": {"Sn": {"isomer_shift_mm_per_s": 2.72, "quadrupole_splitting_mm_per_s": 0.27, "Vzz_1e21_V_per_m2": -3.19, "asymmetry": 0.44, "Vzz_axis": "at 25° to its shortest bond (to S)", "contact_hyperfine_field_T": null}}}, "ground_state": {"method": "r²SCAN+rVV10", "program": "dft", "energy_above_hull_meV_per_atom": 45, "magnetic_order": "antiferromagnetic"}, "notes_on_the_results": {"notes": ["At Sn the calculation gives a contact hyperfine field of size 448.1 T.", "By Löwdin's projections, Sn's valence shell holds 1.57 s and 1.78 p electrons, of which the p orbital along the axis of Vzz holds 0.60 electrons, and the two across it 0.59 each on average. These counts move charge from anions to cations, so they compare only between sites with like neighbours, and to about 0.03 electron. In our tests an imbalance of under 0.2 electron followed the gradient poorly. In a few test crystals an s electron was worth about +3.6 mm/s of shift, and a p electron −0.4.", "The remaining notes are on the crystal's structure and ground state.", "The crystal's relaxation moved far from the starting structure.", "In r²SCAN+rVV10, a gap as narrow as this crystal's is often half the real one, or less."]}, "run_times": {"this_property": ["r²SCAN+rVV10 single point with electric field gradients (22 atoms, 192 k-points, spin-polarised): 4.0 min on 16 vCPUs (Intel Xeon).", "r²SCAN+rVV10 single point (22 atoms, 192 k-points, spin-polarised): 4.8 min on 16 vCPUs (Intel Xeon).", "Together these used 2.3 vCPU-hours."]}}